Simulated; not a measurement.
{"formula": "Ca2MgCu4Ge3", "space_group": "P-4m2", "property": "orbital make-up of the electronic states", "method": {"name": "r²SCAN, with Löwdin's projections of the states", "program": "our DFT code", "known_error": "In our tests on 61 crystals, our DFT code and VASP agreed within 0.05 eV on a centre and 1 point on a share nine times in ten, but another choice of orbitals often changes a share by 10 to 60% of itself, and typically moves a centre by 0.1 eV, or by 0.3 for an early metal's d and 0.7 for a metal's p."}, "notes": ["Our DFT code projects the states on free atoms' orbitals, made orthogonal by Löwdin's method, and our own script averages over energy, so counts and shares are approximate.", "A shell's centre is the mean energy of the middle 80% of its filled states, over all its element's atoms, and its marks are the means around their 10% and 90% points. Its count includes its share of the bonds, so a formally empty shell has one too.", "Energies are from the Fermi level, and states are counted down to −12 eV, or −17 for Ge 4s and Ge 4p. A shell may have gaps between its marks, so its centre is a mean and needn't be a level. Weight in a distant band can pull a mark far out, and the centre too.", "Densities of states are of both spins, and are converged to about 5%, except beside narrow peaks and in dips. Those at the Fermi level are averaged over about 0.1 eV, so beside a steep edge they take in its tail.", "The rest of the states lies in shells that aren't named, such as most elements' outer s, or in no orbital, as between the atoms. Most metals' empty p shells aren't projected on, so their neighbours' counts and shares take in part of that weight.", "The empty d shell of Ca is projected on for the shares, and not for the counts.", "The d shell of Ca is wide enough to take in part of the neighbours' states, so its weight at the Fermi level can be too high."], "structure": {"cell": {"a": 4.136, "c": 10.321}, "sites": [["Ca", "2g", 0, 0.5, 0.265], ["Mg", "1a", 0, 0, 0], ["Cu", "1c", 0.5, 0.5, 0.5], ["Cu", "1d", 0, 0, 0.5], ["Cu", "2g", 0, 0.5, 0.8574], ["Ge", "1b", 0.5, 0.5, 0], ["Ge", "2g", 0, 0.5, 0.6282]], "relaxed_in": "r²SCAN", "starting_structure": "a calculated one from the Alexandria database"}, "values": {"filled_shells": {"Cu 3d": {"electrons_per_atom": 9.7, "centre_eV": -3.36, "lower_mark_eV": -4.1, "upper_mark_eV": -2.4}, "Ge 4s": {"electrons_per_atom": 1.6, "centre_eV": -8.69, "lower_mark_eV": -10.1, "upper_mark_eV": -3.0}, "Ge 4p": {"electrons_per_atom": 3.8, "centre_eV": -2.82, "lower_mark_eV": -5.2, "upper_mark_eV": -0.5}}, "states_at_the_fermi_level_per_eV_per_atom": 0.39, "mean_states_per_eV_per_atom_in_ranges_from_the_fermi_level": {"−1.5 to 0 eV": 0.45, "−0.3 to 0 eV": 0.39, "0 to 0.3 eV": 0.41, "0 to 1.5 eV": 0.3}, "shares_at_the_fermi_level_percent": {"Ge 4p": 40, "Ca 3d": 22, "Cu 3d": 13, "Ge 4s": 2, "the rest": 23}, "states_at_the_fermi_level_per_eV_per_atom_of_its_element": {"Ca 3d": 0.44, "Cu 3d": 0.12, "Ge 4s": 0.029, "Ge 4p": 0.52}}, "ground_state": {"method": "r²SCAN", "program": "our DFT code", "energy_above_hull_meV_per_atom": 52, "magnetic_order": "none"}, "notes_on_the_results": {"notes": ["Within 1.5 eV of the Fermi level the density of states, per eV and atom and averaged over about 0.1 eV, is highest (0.50) at −0.90 eV. Within 1.5 eV of the Fermi level it is lowest (0.17) at the upper end of that range."]}, "run_times": {"this_property": ["Our DFT code, r²SCAN single point with density of states, 2 runs (10 atoms, 324 k-points, 1,792-point k-mesh for the density of states): 31 to 39 s each on 16 vCPUs.", "Of these, the runs added for the analysis of the shells (methods run: r²SCAN) used 10 vCPU-minutes.", "Of these, the runs added for the analysis of the Fermi level (methods run: r²SCAN) used 8.3 vCPU-minutes.", "A calculation may also rest on runs that weren't added for it."]}}